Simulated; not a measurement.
{"formula": "Tl2MnBr5", "space_group": "Cm", "property": "magnetic ground state among collinear orders", "method": {"name": "r²SCAN+U+rVV10 (U = 1.7 eV on Mn)", "program": "dft", "known_error": "On oxides and halides with a U in our tests, it told rightly whether a magnet has a net moment or is an antiferromagnet in 158 of 184, missed measured ordered moments by 0.3 μB on average, and gave an order to 10 of 11 that really have none. Its competing phases and elements may have used any of our builds. Put on one zero, their energies agreed within 0.13 meV per atom in nine of ten, but about one magnetic run in fifty ended in another state."}, "notes": ["The moments are spins alone, and a site's is that within a sphere whose radius is about 0.4 of its atom's shortest bond.", "A label such as Br3 counts that element's sites, in the structure's order.", "The values with spin–orbit coupling rest on a further run, with no atom moved and the spins started along c. All the others leave it out.", "In our tests on five chlorides and bromides, the gap in r²SCAN with a U was up to 1.5 eV too narrow."], "caution": "Some of these results are doubtful; see the notes after them.", "structure": {"cell": {"a": 11.669, "b": 7.47, "c": 7.697, "beta": 128.66}, "sites": [["Tl", "2a", 0, 0, 0], ["Tl", "2a", 0.4981, 0, 0.4499], ["Mn", "2a", 0.2217, 0, 0.6822], ["Br", "2a", 0.9509, 0, 0.3828], ["Br", "4b", 0.2413, 0.2307, 0.9299], ["Br", "4b", 0.2826, 0.232, 0.5215]], "relaxed_in": "r²SCAN+U+rVV10 (U = 1.7 eV on Mn)", "starting_structure": "a calculated one from the Open Quantum Materials Database"}, "values": {"magnetic_order": "ferromagnetic", "kind_of_order_is_decided_in_this_method": true, "net_moment_μB_per_formula_unit": 4.0, "magnetisation_T": 0.18, "site_moments_μB": {"Mn": 3.98, "Br3": -0.06, "Br2": -0.06}, "with_spin_orbit": {"sizes_of_spin_moments_μB": {"Mn": 3.98}, "net_spin_moment_μB_per_formula_unit": 4.01}, "without_it_on_the_same_k_points": {"sizes_of_spin_moments_μB": {"Mn": 3.98}, "net_spin_moment_μB_per_formula_unit": 4.0}, "list_of_orders": [{"order": "parallel spins", "energy_meV_per_magnetic_atom": 0}, {"order": "spins opposed in 1/4 of the Mn–Mn pairs at 7.02 Å", "energy_meV_per_magnetic_atom": 12.1}, {"order": "spins opposed in half of the Mn–Mn pairs at 7.02 Å", "energy_meV_per_magnetic_atom": 24}, {"order": "spins opposed in all of the Mn–Mn pairs at 7.02 Å", "energy_meV_per_magnetic_atom": 46}]}, "ground_state": {"method": "r²SCAN+U+rVV10", "program": "dft", "energy_above_hull_meV_per_atom": 93}, "notes_on_the_results": {"notes": ["By their coarse meshes of k-points, the list's energies can be several meV off.", "The crystal's relaxation began in space group I4mm with 8 atoms in the primitive cell, and didn't keep that symmetry.", "This is the lowest state found from seven collinear starts. The list's distances and energies, per Mn, are from rougher runs with fewer k-points, on the structure to which parallel spins first relaxed. With the two compared states relaxed and with the full k-points, the best other state lies 7.4 meV per Mn higher. The best other state turns over less often than the simplest orders do, as with two layers up and two down, or unevenly, as with one spin in four. Against parallel spins, the lowest of the simplest lies at +36 meV per Mn with the full k-points.", "Parallel spins gain 12.8 meV per Mn by a distortion that changes the crystal's symmetry, to which an opposed order led, and the comparison allows for that.", "The electrons with a U may settle in several states, and this is the lowest that a search found in this cell."]}}